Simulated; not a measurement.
{"formula": "Pb4PoS3", "space_group": "Amm2", "property": "band gap", "method": {"name": "HSE06, without phonons or spin–orbit coupling, but for the values that name the coupling", "program": "dft", "known_error": "In our tests on 56 compounds of Tl, Pb or Bi, HSE06 without spin–orbit coupling missed the measured gap by 0.5 eV on average, and was usually too wide."}, "notes": ["The change that spin–orbit coupling makes to the gap is from HSE06 made self-consistent with it.", "In our tests on 16 gaps under 4 eV, HSE06 with the coupling was 0.2 eV narrower than measured on average, and it can be 1 eV narrower in an ionic crystal.", "Coordinates of k are in the reciprocal axes of the conventional cell.", "The remaining notes are on the crystal's structure and ground state.", "Nearly all the compounds of Po from which the hull is built are copies of like elements' compounds, so a missing competing phase is likelier than usual."], "caution": "Some of these results are doubtful; see the notes after them.", "values": {"band_gap_eV": 0.71, "gap_type": "indirect", "valence_top_at": "Γ", "conduction_bottom_at": "zone-boundary point k = (0.5, 1, 0)", "least_direct_gap_eV": 0.78, "least_direct_gap_at": "zone-boundary point k = (0.5, 1, 0)", "band_gap_with_spin_orbit_eV": 0.0}, "structure": {"cell": {"a": 4.32, "b": 12.251, "c": 8.76}, "sites": [["Pb", "2a", 0, 0, 0], ["Pb", "2a", 0, 0, 0.4579], ["Pb", "4e", 0.5, 0.2405, 0.2066], ["Po", "2b", 0.5, 0, 0.7352], ["S", "2b", 0.5, 0, 0.2356], ["S", "4d", 0, 0.2493, 0.9899]], "relaxed_in": "r²SCAN+rVV10", "starting_structure": "a guess, made by putting other elements into another crystal's structure, with its cell estimated from like compounds, by learned potentials and a fit to DFT's volumes"}, "ground_state": {"method": "r²SCAN+rVV10", "program": "dft", "energy_above_hull_meV_per_atom": 56, "band_gap_eV": 0.52, "band_gap_with_spin_orbit_eV": 0.0, "magnetic_order": "none"}, "notes_on_the_results": {"notes": ["With the coupling, any gap is under 0.05 eV."]}, "run_times": {"this_property": ["HSE06 single point with band energies, 2 runs (8 atoms, bands at 4 k-points): 22 s (45 k-points) and 74 s (105 k-points) on 16 vCPUs (Intel Xeon).", "HSE06+SOC single point with band energies (8 atoms, 45 k-points, bands at 3 k-points): 9.6 min on 16 vCPUs (Intel Xeon).", "Together these used 3.0 vCPU-hours."]}}